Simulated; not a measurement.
{"formula": "Ba5Au4Zn", "space_group": "P4/mmm", "property": "relaxed structure and formation energy", "method": {"name": "r²SCAN", "program": "our DFT code", "known_error": "On alloys and other crystals with few anions or none in our tests, it missed measured formation enthalpies by 0.05 eV per atom and volumes by 1.5% on average. Its competing phases and elements may have used any of our builds. Put on one zero, their energies agreed within 0.13 meV per atom in nine of ten, but about one magnetic run in fifty ended in another state."}, "notes": ["A learned potential took the relaxation's first steps, and DFT finished it. No distortion of lower symmetry was looked for, except any that an order of spins or orbitals brings, so the crystal may be unstable against one.", "The values with spin–orbit coupling rest on a further run, with no atom moved. All the others leave it out. In our tests on six compounds, our DFT code and VASP differed by 0.01 eV per atom on average in the coupling's effect on the formation energy.", "The hull is built from a list of measured and predicted phases of these elements, in the same method. Most of those were relaxed by a learned potential and then loosely by DFT, which in a few left the potential's cell as it was.", "In our tests the cohesive energies of 22 transition metals missed by 0.4 eV per atom on average, and a compound carries its elements' errors in proportion.", "The states at the Fermi level are averaged over about 0.1 eV.", "A label such as Ba1 counts that element's sites, in the structure's order.", "The formation energy is relative to bcc Ba, fcc Au and hcp Zn.", "Our list of phases has no other structure of this formula, so none was compared."], "values": {"formation_energy_eV_per_atom": -0.637, "energy_above_hull_meV_per_atom": 36, "cohesive_energy_eV_per_atom": 3.17, "band_gap_eV": 0.0, "states_at_fermi_level_per_eV_per_atom": 0.82, "unenhanced_sommerfeld_coefficient_mJ_per_K2_per_mol_of_atoms": 1.94, "density_g_per_cm3": 7.96, "volume_Å3_per_atom": 32.11, "magnetic_order": "none", "formation_energy_with_spin_orbit_eV_per_atom": -0.624, "band_gap_with_spin_orbit_eV": 0.0, "states_at_fermi_level_with_spin_orbit_per_eV_per_atom": 0.81, "dimensions_of_bonding": 3, "is_polar": false, "nearest_neighbours_Å": {"Ba–Au": 3.45, "Ba–Zn": 3.51}, "neighbours": {"Ba1": "8 Au at 3.46 Å and 6 Ba (2 at 3.98 and 4 at 4.00 Å)", "Ba2": "8 Au at 3.46 Å and 6 Ba (1 at 3.96, 1 at 3.98 and 4 at 4.00 Å)", "Ba3": "4 Au at 3.45 Å, 4 Zn at 3.51 Å and 5 Ba (1 at 3.96 and 4 at 4.00 Å)", "Au1": "8 Ba at 3.46 Å [cube]", "Au2": "8 Ba (4 at 3.45 and 4 at 3.46 Å) [cube]", "Zn": "8 Ba at 3.51 Å"}, "shortest_distances_of_other_pairs_Å": {"Au–Au": 3.98}, "lowest_mixture_of_other_formulas": [{"formula": "BaAu", "space_group": "Pnma", "share_of_atoms": 0.48, "formation_energy_eV_per_atom": -0.789, "structure_is_from": "the Materials Project"}, {"formula": "Ba3Au2", "space_group": "R-3", "share_of_atoms": 0.4, "formation_energy_eV_per_atom": -0.657, "structure_is_from": "the Materials Project"}, {"formula": "BaZn5", "space_group": "Cmcm", "share_of_atoms": 0.12, "formation_energy_eV_per_atom": -0.26, "structure_is_from": "the Materials Project"}], "energy_above_that_mixture_meV_per_atom": 36}, "structure": {"cell": {"a": 4.002, "c": 20.051}, "sites": [["Ba", "1a", 0, 0, 0], ["Ba", "2g", 0, 0, 0.1986], ["Ba", "2g", 0, 0, 0.3962], ["Au", "2h", 0.5, 0.5, 0.0993], ["Au", "2h", 0.5, 0.5, 0.2978], ["Zn", "1d", 0.5, 0.5, 0.5]], "relaxed_in": "r²SCAN", "before_relaxation": {"source": "a calculated one from the Alexandria database", "space_group": "P4/mmm", "cell": {"a": 4.049, "c": 20.281}, "sites": [["Ba", "1a", 0, 0, 0], ["Ba", "2g", 0, 0, 0.1985], ["Ba", "2g", 0, 0, 0.3957], ["Au", "2h", 0.5, 0.5, 0.0991], ["Au", "2h", 0.5, 0.5, 0.2992], ["Zn", "1d", 0.5, 0.5, 0.5]]}}, "notes_on_the_results": {"notes": ["No lower state came from starting with parallel spins."]}, "run_times": {"relaxation_and_ground_state": ["The learned potential PET-MAD, first guess at the structure, which DFT may not use (10 atoms): 16 s on 4 vCPUs (AMD EPYC).", "Our DFT code, r²SCAN single point, 5 runs (10 atoms): from 8 s (98 k-points, light settings) to 20 s (98 k-points, spin-polarised, light settings) on 4 vCPUs (AMD EPYC), summing to 83 s.", "Our DFT code, r²SCAN relaxation (10 atoms, 128 k-points, 4 steps): 9 s on 16 vCPUs (AMD EPYC).", "Our DFT code, r²SCAN single point with band energies (10 atoms, 144 k-points, bands at 96 k-points): 17 s on 16 vCPUs (AMD EPYC).", "Our DFT code, r²SCAN single point with density of states (10 atoms, 50 k-points, 400-point k-mesh for the density of states): 22 s on 4 vCPUs (AMD EPYC).", "Our DFT code, r²SCAN+SOC single point with density of states (10 atoms, 50 k-points, 400-point k-mesh for the density of states): 25 s on 16 vCPUs (AMD EPYC).", "Together these used 22 vCPU-minutes."]}}